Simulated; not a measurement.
{"formula": "ThRe4P2", "space_group": "Cmmm", "property": "Bader charges", "method": {"name": "r²SCAN, with Bader's analysis of the density", "program": "our DFT code", "known_error": "In our tests on over 100 crystals, our DFT code's and VASP's mean charges of an element differed by 0.01 e in the median, and by about 0.3 e at most, in perchlorates, where our DFT code's match a calculation with all the electrons."}, "notes": ["Sites are numbered by element in the order of the structure's list, and are given only where an element's atoms differ by 0.05 e or more.", "A Bader charge is not an oxidation state: in a salt it's usually smaller, and in an alloy it also counts how the atoms share the space.", "Our own script averages the atoms' charges, and gives any maximum of the density on a bond between two like atoms of a non-metal or metalloid to those atoms.", "Electrons between the atoms, as in an electride, count as an atom's unless the density has a maximum there.", "The values leave out spin–orbit coupling."], "values": {"mean_charges_e": {"Th": 1.84, "Re": -0.01, "P": -0.91}, "charges_of_unlike_sites_e": {"Re1": 0.06, "Re2": -0.07}, "mean_basin_volumes_Å3": {"Th": 20.1, "Re": 15.5, "P": 15.7}}, "structure": {"cell": {"a": 4.087, "b": 13.697, "c": 4.065}, "sites": [["Th", "2a", 0, 0, 0], ["Re", "4i", 0, 0.3075, 0], ["Re", "4j", 0, 0.1829, 0.5], ["P", "4j", 0, 0.4095, 0.5]], "relaxed_in": "r²SCAN", "starting_structure": "a calculated one from the Alexandria database"}, "ground_state": {"method": "r²SCAN", "program": "our DFT code", "energy_above_hull_meV_per_atom": 0, "magnetic_order": "none"}, "run_times": {"this_property": ["Our DFT code, r²SCAN single point with Bader charges (7 atoms, 768 k-points): 59 s on 4 vCPUs (Intel Xeon)."]}}